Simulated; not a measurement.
{"formula": "Ba3Sc2TaO9", "space_group": "P-3m1", "property": "band gap", "method": {"name": "HSE06, without phonons or spin–orbit coupling", "program": "dft", "known_error": "In our tests HSE06 and r²SCAN disagreed on which magnets are half-metals, as on Co₂MnSi and Co₂FeSi, and we have no test of one spin's gap against measurement."}, "notes": ["HSE06 exaggerates a metal's splitting of the spins, and can make a half-metal of one that really has no such gap, or no moments.", "The calculation keeps the crystal's symmetry, so it could miss a gap that needs orbitals or charges to order, or atoms to pair.", "The remaining notes are on the crystal's structure and ground state.", "r²SCAN can give a metal moments that are too large, or that the real one lacks, and can choose the wrong order."], "caution": "The crystal's structure or ground state is in some doubt; see the notes after the results.", "values": {"band_gap_eV": 0.0, "gap_of_one_spin_eV": 5.19, "sizes_of_the_largest_moments_within_atomic_spheres_μB": {"O": 0.29}}, "structure": {"cell": {"a": 5.843, "c": 7.201}, "sites": [["Ba", "1a", 0, 0, 0], ["Ba", "2d", "1/3", "2/3", 0.3292], ["Sc", "2d", "1/3", "2/3", 0.8308], ["Ta", "1b", 0, 0, 0.5], ["O", "3e", 0.5, 0, 0], ["O", "6i", 0.1612, 0.8388, 0.6593]], "relaxed_in": "r²SCAN", "starting_structure": "a calculated one from the Alexandria database"}, "ground_state": {"method": "r²SCAN", "program": "dft", "energy_above_hull_meV_per_atom": 31, "band_gap_eV": 0.0, "band_gap_with_spin_orbit_eV": 0.0, "magnetic_order": "ferromagnetic", "kind_of_order_is_decided_in_this_method": false}, "notes_on_the_results": {"notes": ["It is a half-metal in HSE06: the majority spin has a gap of 5.19 eV, with the Fermi level about 0.5 eV above the gap's lower edge.", "In r²SCAN it is a half-metal too.", "The remaining notes are on the crystal's structure and ground state.", "The magnetic order is undecided, since the lowest states are too close to rank with confidence.", "The ground state's Fermi level lies about 0.2 eV below a gap of about 3.7 eV, with 1 hole between them for every 15 atoms. The crystal's carriers and moments are those of holes in its anions' p bands. A functional without exact exchange spreads such holes too far, and so can a hybrid on the same symmetric structure. A real crystal would probably trap them, on single anions or in bonds between two, and not be a magnetic metal."]}, "run_times": {"this_property": ["HSE06 single point with band energies (15 atoms, 100 k-points, bands at 5 k-points, spin-polarised): 78 s on 16 vCPUs (AMD EPYC).", "PBEsol+U single point (15 atoms, 18 k-points, spin-polarised): 8 s on 4 vCPUs (AMD EPYC).", "HSE06 single point (15 atoms, 100 k-points, spin-polarised): 46 s on 16 vCPUs (AMD EPYC).", "Together these used 34 vCPU-minutes."]}}